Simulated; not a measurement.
{"formula": "Hf6O", "space_group": "R-3", "property": "orbital make-up of the electronic states", "method": {"name": "r²SCAN, with Löwdin's projections of the states", "program": "our DFT code", "known_error": "In our tests on 61 crystals, our DFT code and VASP agreed within 0.05 eV on a centre and 1 point on a share nine times in ten, but another choice of orbitals often changes a share by 10 to 60% of itself, and typically moves a centre by 0.1 eV, or by 0.3 for an early metal's d and 0.7 for a metal's p."}, "notes": ["Our DFT code projects the states on free atoms' orbitals, made orthogonal by Löwdin's method, and our own script averages over energy, so counts and shares are approximate.", "A shell's centre is the mean energy of the middle 80% of its filled states, over all its element's atoms, and its marks are the means around their 10% and 90% points. Its count includes its share of the bonds, so a formally empty shell has one too.", "What a shell has below the lowest energy that is counted, as in the 2s bands of N, O and F, is left out, so its count can be short.", "Energies are from the Fermi level, and states are counted down to −12 eV. A shell may have gaps between its marks, so its centre is a mean and needn't be a level. Weight in a distant band can pull a mark far out, and the centre too.", "Densities of states are of both spins, and are converged to about 5%, except beside narrow peaks and in dips. Those at the Fermi level are averaged over about 0.1 eV, so beside a steep edge they take in its tail.", "The rest of the states lies in shells that aren't named, such as most elements' outer s, or in no orbital, as between the atoms. Most metals' empty p shells aren't projected on, so their neighbours' counts and shares take in part of that weight.", "These states are calculated without spin–orbit coupling, which would split Hf 5d."], "values": {"filled_shells": {"Hf 5d": {"electrons_per_atom": 2.9, "centre_eV": -1.79, "lower_mark_eV": -4.5, "upper_mark_eV": -0.5}, "O 2p": {"electrons_per_atom": 4.8, "centre_eV": -7.5, "lower_mark_eV": -7.8, "upper_mark_eV": -5.0}}, "states_at_the_fermi_level_per_eV_per_atom": 0.26, "mean_states_per_eV_per_atom_in_ranges_from_the_fermi_level": {"−1.5 to 0 eV": 0.83, "−0.3 to 0 eV": 0.4, "0 to 0.3 eV": 0.37, "0 to 1.5 eV": 0.94}, "shares_at_the_fermi_level_percent": {"Hf 5d": 91, "the rest": 8}, "states_at_the_fermi_level_per_eV_per_atom_of_its_element": {"Hf 5d": 0.27, "O 2p": 0.006}}, "structure": {"cell": {"a": 5.551, "c": 15.281}, "sites": [["Hf", "18f", -0.0003, 0.3311, 0.9137], ["O", "3a", 0, 0, 0]], "relaxed_in": "r²SCAN", "starting_structure": "a calculated one from the Open Quantum Materials Database"}, "ground_state": {"method": "r²SCAN", "program": "our DFT code", "energy_above_hull_meV_per_atom": 0, "magnetic_order": "none"}, "notes_on_the_results": {"notes": ["Within 1.5 eV of the Fermi level the density of states, per eV and atom and averaged over about 0.1 eV, is highest (1.19) at −1.10 eV. Within 1.5 eV of the Fermi level it is lowest (0.26) at the Fermi level."]}, "run_times": {"this_property": ["Our DFT code, r²SCAN single point with density of states (7 atoms, 8×8×8 k-mesh, 14×14×14 k-mesh for the density of states): 25 s on 16 vCPUs (AMD EPYC)."]}}